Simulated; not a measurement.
{"formula": "Na4CdP2", "space_group": "R-3m", "property": "refractive index and optical absorption", "method": {"name": "r²SCAN+rVV10 by independent particles, moved to HSE06's gap, without excitons, local fields, phonons or spin–orbit coupling", "program": "dft", "known_error": "In our tests on 54 crystals with direct gaps over 1.2 eV, it missed the refractive index measured below the gap by 3% on average, while Abbe numbers were about a quarter too high, and absorption near the edge was often only half the measured."}, "notes": ["The onsets share the error of HSE06's gap. In our tests on 150 semiconductors to which it gave 1 to 4 eV, HSE06 missed the measured gap by 0.3 eV on average, and was up to about 1 eV too narrow in ionic ones.", "The remaining notes are on the crystal's structure and ground state.", "The gap in r²SCAN+rVV10 is typically 20 to 30% too narrow, by our tests."], "caution": "Some of these results are doubtful; see the notes after them.", "values": {"refractive_index_at_long_wavelengths": 2.41, "electronic_permittivity": 5.82, "refractive_index_at_589_nm": 2.88, "refractive_index_at_589_nm_by_polarisation": {"across c": 2.55, "along c": 3.46}, "birefringence_at_long_wavelengths": 0.617, "birefringence_at_589_nm": 0.915, "abbe_number": null, "onset_of_direct_absorption_at_1_per_μm_eV": 2.0, "onset_above_band_gap_eV": 0.54, "onset_of_direct_absorption_at_10_per_μm_eV": 2.63, "direct_absorption_at_589_nm_per_μm": 2.2, "efficiency_of_an_ideal_solar_cell_0.5_μm_thick_by_direct_absorption_percent": 17.1}, "structure": {"cell": {"a": 4.968, "c": 25.486}, "sites": [["Na", "6c", 0, 0, 0.2065], ["Na", "6c", 0, 0, 0.4057], ["Cd", "3a", 0, 0, 0], ["P", "6c", 0, 0, 0.0938]], "relaxed_in": "r²SCAN+rVV10", "starting_structure": "a calculated one from the Materials Project"}, "ground_state": {"method": "r²SCAN+rVV10", "program": "dft", "energy_above_hull_meV_per_atom": 19, "magnetic_order": "none"}, "notes_on_the_results": {"notes": ["Every transition is moved up by 0.32 eV, which makes the least direct gap 1.61 eV, as in HSE06. The band gap in HSE06 is 1.46 eV, and without phonons nothing is absorbed between the two.", "The transition across r²SCAN+rVV10's least direct gap, at Γ, is forbidden or nearly so: its Kane energy 2|p|²/m is under 0.01 eV. The first transition at that point whose mean Kane energy is 1 eV or more lies 0.37 eV higher.", "Direct absorption that is under 1 per μm, but can still matter in a thick piece, begins at the least direct gap of 1.61 eV.", "Some polarisation reaches 1 per μm at 1.97 eV, and at 2.26 eV all of them do, a spread of 0.29 eV. By axis, it is first reached at 1.97 eV across c and 2.26 eV along c.", "Up to 9 eV, the mean ε₂, smoothed, has peaks of 8.3 at 3.1 eV, 7.3 at 3.8 eV, 7.4 at 4.3 eV and 9.7 at 5.1 eV.", "Light of 589 nm lies above the direct gap, so the index there is the real part of a complex one, which we haven't tested and which can change fast with the wavelength. The mean index rises by 0.4641 from 656 to 486 nm, for an Abbe number of 4.1, which doesn't count, since the crystal absorbs at or near those wavelengths.", "Sunlight (AM1.5G) offers 30.5 mA/cm² above the band gap of 1.46 eV, of which a film 500 nm thick on a mirror, with no reflection at its front, absorbs 16.2 by direct transitions. With only the radiative loss of a perfect absorber with that gap, a film's efficiency would be 17.1%."]}, "run_times": {"this_property": ["HSE06 single point with band energies (7 atoms, 108 k-points, bands at 2 k-points): 18 s on 16 vCPUs (AMD EPYC).", "r²SCAN+rVV10 single point with independent-particle optics, 2 runs (7 atoms, 108 k-points): 13 s (1 k-point for the optics, 12 empty bands) and 3.1 min (34 empty bands) on 4 vCPUs (AMD EPYC).", "Together these used 18 vCPU-minutes."]}}